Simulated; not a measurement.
{"formula": "CuMgF5", "space_group": "P2_1/c", "property": "altermagnetism and spin splitting", "method": {"name": "r²SCAN", "program": "dft", "known_error": "Its classing of a given order agreed with a second analysis for all 137 antiferromagnets in our tests, so it is as sure as the calculated order and structure."}, "notes": ["In the calculated order, spins are opposed in all of the Cu–Cu pairs at 3.57 Å and in none at 4.99 Å. The real crystal's pattern can be another.", "The remaining notes are on the crystal's structure and ground state.", "r²SCAN can choose the wrong magnetic order, or give one to a crystal that really has none."], "caution": "The crystal's structure or ground state is in some doubt; see the notes after the results.", "values": {"is_altermagnet": false, "largest_spin_moment_within_a_sphere_μB": 1.21, "best_other_order_less_best_altermagnet_meV_per_magnetic_atom": -4.2}, "structure": {"cell": {"a": 4.993, "b": 9.486, "c": 7.134, "beta": 109.5}, "sites": [["Cu", "4e", 0.102, 0.2436, 0.3875], ["Mg", "4e", 0.4746, 0.0127, 0.7571], ["F", "4e", 0.1272, 0.5913, 0.2164], ["F", "4e", 0.138, 0.1871, 0.648], ["F", "4e", 0.2133, 0.6423, 0.653], ["F", "4e", 0.3527, 0.1057, -0.0057], ["F", "4e", 0.4105, 0.1172, 0.4259]], "relaxed_in": "r²SCAN", "starting_structure": "a calculated one from the Materials Project"}, "ground_state": {"method": "r²SCAN", "program": "dft", "energy_above_hull_meV_per_atom": 61, "magnetic_order": "antiferromagnetic"}, "notes_on_the_results": {"notes": ["It isn't an altermagnet, since an inversion takes one spin's atoms to the other's, which makes the two spins' bands the same at every k-point. Of the orders that were searched, the best altermagnet lies 4.2 meV per Cu higher. That compares the best order of each sort on the structure and k-points of the search's rougher runs, and so leaves out what each gains by relaxing.", "The remaining notes are on the crystal's structure and ground state.", "Without a U, the gap in r²SCAN of a compound with moments on an open d shell can be several times too narrow."]}}